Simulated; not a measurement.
{"formula": "BaPd5Ge3", "space_group": "Cmcm", "property": "electric field gradients and quadrupole couplings", "method": {"name": "r²SCAN", "program": "our DFT code", "known_error": "In our tests on 74 crystals, 83 quadrupole couplings of various elements lay typically 10% from the measured ones, and within 25% four times in five, though small ones can be far off."}, "notes": ["The gradients are for atoms at rest. Vzz is the tensor's principal value of largest size. A coupling is the size of eQVzz/h, for the isotope's tabulated quadrupole moment Q (Stone, IAEA, INDC(NDS)-0833, 2021). A site's number counts its element's sites in the structure's order."], "caution": "Some of these results are doubtful; see the notes after them.", "structure": {"cell": {"a": 3.982, "b": 13.08, "c": 12.999}, "sites": [["Ba", "4c", 0, 0.1586, 0.25], ["Pd", "4a", 0, 0, 0], ["Pd", "8f", 0, 0.1995, 0.568], ["Pd", "8f", 0, 0.4472, 0.1443], ["Ge", "4c", 0, 0.8878, 0.25], ["Ge", "8f", 0, 0.3816, 0.5362]], "relaxed_in": "r²SCAN", "starting_structure": "a calculated one from the Alexandria database"}, "values": {"sites": {"Ba": {"Vzz_1e21_V_per_m2": 5.59, "asymmetry": 0.39, "Vzz_axis": "along a", "isotope": "137Ba", "quadrupole_coupling_size_MHz": 31.9, "highest_NQR_line_MHz": 16.4}, "Pd1": {"Vzz_1e21_V_per_m2": -7.25, "asymmetry": 0.36, "isotope": "105Pd", "quadrupole_coupling_size_MHz": 116, "highest_NQR_line_MHz": 33.9}, "Pd2": {"Vzz_1e21_V_per_m2": -3.95, "asymmetry": 0.33, "isotope": "105Pd", "quadrupole_coupling_size_MHz": 63.1, "highest_NQR_line_MHz": 18.5}, "Pd3": {"Vzz_1e21_V_per_m2": -5.39, "asymmetry": 0.4, "isotope": "105Pd", "quadrupole_coupling_size_MHz": 86.1, "highest_NQR_line_MHz": 25.1}, "Ge1": {"Vzz_1e21_V_per_m2": -4.01, "asymmetry": 0.96, "isotope": "73Ge", "quadrupole_coupling_size_MHz": 19.0, "highest_NQR_line_MHz": 2.91}, "Ge2": {"Vzz_1e21_V_per_m2": -5.74, "asymmetry": 0.18, "isotope": "73Ge", "quadrupole_coupling_size_MHz": 27.2, "highest_NQR_line_MHz": 4.52}}}, "ground_state": {"method": "r²SCAN", "program": "our DFT code", "energy_above_hull_meV_per_atom": 0, "magnetic_order": "none"}, "notes_on_the_results": {"notes": ["The gradient at Pd1, Pd2 and Pd3 is what is left of large parts that cancel. In our repeats of gradients over 0.3 × 10²¹ V/m² that passed our other checks, our DFT code's and VASP's sizes differed by over a quarter at 3 of 36 sites of Pd and 12 of 55 of Pt.", "At Pd1, Pd2, Pd3, Ge1 and Ge2, a coarser mesh of k-points may change the gradient by up to a quarter, or by 0.04 × 10²¹ V/m² where it is small.", "Where the asymmetry is near 1, Vzz's sign and axis say little."]}, "run_times": {"this_property": ["Our DFT code, r²SCAN single point with electric field gradients, 2 runs (18 atoms): 26 s (640 k-points) and 47 s (324 k-points) on 16 vCPUs."]}}